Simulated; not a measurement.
{"material": "amorphous SiO₂/largely crystalline HfO₂ with an oxide layer of 50% Ra and 50% Zr, at 10.9×10¹⁴ cations/cm²", "family": "thinner and thicker dipole layers between amorphous silica and largely crystalline hafnia", "design": {"dopant": "Ra", "codopant": "Zr", "share": 50, "cations": 12}, "added_cations_1e14_per_cm2": {"Ra": 5.44, "Zr": 5.44}, "method": "Learned potentials made this structure. NEP89 quenched the two films, and PET-MAD relaxed them, and then, with every mass set to 25 u, melted the middle of the stack at 5000 K, held it at 3200 K for 4.5 ps, cooled it to 1400 K in 9 ps and then to 100 K, and relaxed it. r²SCAN at 500 eV (PAW, Γ point, dipole correction) then relaxed it for up to 12 steps, towards 0.12 eV/Å. Atoms tagged 0 stayed where the potentials put them, and those tagged 2 moved as one body. The undoped stacks' and crystalline oxides' values were calculated beforehand in the DFT code, with the same PAW files. A threshold shift is the vacuum step of a blank, which is the same stack with a layer of HfO₂, less this stack's. The blank's layer has as many cations as this one. What HSE06 adds to the blank is taken from a blank with eight. No cell was tested for whether bonds still join the silica to the hafnia.", "check_against_measurements": "At this dose the method failed its check. With La, Al and Y, mean shifts from the blank were 0.37 V off, where predicting no shift gives 0.29, though the three came out in the measured order. From the stack with no layer, which wasn't the check's zero, they were 0.20 V off. The measured values were interpolated or scaled from other doses, and the other elements and quantities are unchecked at this one. No measured shift was compared for Ra. No measured shift was compared for Zr.", "limits": "There is no silicon channel, gate metal or fixed charge, and the layer was put at the interface by hand. The potentials have no explicit long-range electrostatics. PET-MAD's energies favour large dipoles more than r²SCAN's do, so it probably exaggerates differences between layers. The slab's free faces can set its gap. The melt's height is fixed by an assumed volume for each oxide, which the added thickness mostly repeats.", "note": "This is one small glass. Its step scatters from glass to glass by 0.6 to 1.2 V, depending on the layer, so only the mean of many is a prediction. A state's shares are as the DFT code divides it among the atoms, and another division would give other shares.", "zero_of_the_shifts": "The blank only adds HfO₂ to HfO₂, which should shift nothing, yet its vacuum step lies 0.41 ± 0.05 V from that of the stack with no layer, for an unknown cause. So the zero of these shifts is unsure by about that much, and those from the blank were mostly more negative than the measured ones.", "threshold_shift_of_all_cells_V": {"mean": -0.946, "standard_error": 0.072, "cells": 127, "mean_from_the_stack_with_no_layer": -0.534}, "r2SCAN": {"vacuum_step_hafnia_less_silica_eV": 0.651, "slab_gap_eV": 3.043, "highest_filled_state_shares": {"O": 0.95, "Si": 0.0, "Hf": 0.04, "Ra": 0.0, "Zr": 0.0}, "lowest_empty_state_shares": {"O": 0.59, "Si": 0.4, "Hf": 0.0, "Ra": 0.0, "Zr": 0.0}, "threshold_shift_V": -1.396, "largest_force_left_eV_per_angstrom": 0.071, "dopants": {"Ra": {"effective_coordination_number": 6.8, "oxygen_bond_angstrom": 2.875, "share_of_its_oxygens_on_Si": 0.17, "share_of_its_oxygens_on_Hf": 0.71}, "Zr": {"effective_coordination_number": 5.25, "oxygen_bond_angstrom": 2.074, "share_of_its_oxygens_on_Si": 0.24, "share_of_its_oxygens_on_Hf": 0.56}}, "Si_O_Si_bridges": 44, "oxygens_on_one_Si": 7, "O_O_bonds": 0}, "structure_from_the_learned_potentials": {"cell_angstrom": [10.5, 10.5, 31.0], "elements": "O O O Si O Si O Si O O O Si Si O Si O Si O O Si O O O Si Si O O O Si Si O Si O Si O Si O Si O Si O O Si O Si O O O O Si O O O O O O O O O O Si O Si O Si O O O O O Si O Hf Hf O Hf O O O O O O Hf O Hf Hf O Hf O Hf O O O O O Hf Hf Hf O O Hf O Hf O O O O Hf Hf O O O Hf O O O Hf O O Hf O O O Hf O O O O O O Hf O Hf O O O Hf O O Hf O O Hf O O Ra O O O O O Ra O O Zr Zr O Ra O O Ra O O O O O Ra O Zr Zr Zr O Zr Ra", "tags": "111010011010001111101001000000111001010101100100101101010011110010001110222112122122121111221112111212121121212122121122212221212111212212121221111111111111111111111111111111", "positions_angstrom": [[2.689, 5.705, 9.916], [2.015, 9.886, 10.066], [3.281, 0.262, 12.312], [3.048, 6.274, 8.459], [4.9, 4.214, 10.252], [3.704, 4.766, 5.994], [3.866, 1.414, 7.504], [3.457, 10.039, 10.859], [7.06, 8.843, 9.353], [5.513, 8.206, 5.379], [6.821, 7.855, 12.583], [8.765, 9.824, 6.312], [5.03, 0.634, 8.321], [2.208, 0.648, 5.555], [9.95, 2.712, 12.937], [4.035, 8.635, 11.378], [5.758, 7.666, 8.942], [8.668, 9.262, 11.556], [8.142, 0.861, 9.977], [8.962, 6.721, 6.503], [4.73, 6.532, 12.866], [8.94, 5.704, 7.782], [10.147, 10.12, 5.467], [3.349, 5.758, 13.341], [7.987, 1.631, 8.298], [7.657, 6.452, 5.532], [0.04, 3.918, 8.94], [5.44, 9.821, 7.429], [5.764, 9.775, 5.822], [8.961, 4.293, 8.579], [0.5, 1.372, 9.309], [8.404, 9.533, 9.98], [0.123, 3.005, 11.45], [3.611, 1.467, 5.904], [2.461, 5.691, 5.391], [6.029, 6.638, 11.91], [8.666, 0.412, 7.501], [7.544, 9.289, 12.756], [1.766, 6.825, 7.638], [0.791, 10.263, 9.098], [6.324, 6.992, 7.576], [7.779, 4.288, 9.741], [3.3, 4.378, 10.606], [6.371, 1.542, 8.371], [6.106, 6.777, 5.971], [9.401, 4.039, 13.682], [8.414, 3.063, 7.649], [5.112, 5.533, 5.568], [8.623, 1.786, 12.53], [1.471, 6.856, 6.028], [4.51, 0.243, 9.785], [9.892, 9.446, 9.393], [4.819, 0.511, 5.227], [3.057, 4.603, 12.199], [8.879, 8.308, 6.908], [6.5, 2.584, 11.258], [3.632, 4.993, 7.614], [3.628, 3.132, 5.581], [7.333, 4.353, 15.925], [7.979, 9.502, 14.273], [7.472, 1.362, 11.524], [5.918, 6.803, 10.3], [1.202, 9.896, 5.974], [1.726, 8.403, 5.494], [6.47, 4.123, 10.741], [1.096, 9.805, 7.578], [4.09, 7.516, 8.657], [7.354, 10.024, 5.495], [6.721, 5.157, 11.969], [2.377, 3.124, 10.111], [0.773, 2.844, 9.976], [10.402, 6.494, 5.761], [4.226, 9.35, 25.339], [9.482, 9.345, 25.351], [5.372, 0.597, 25.773], [5.117, 9.52, 21.719], [1.885, 5.436, 19.63], [0.446, 2.345, 23.954], [8.849, 9.307, 19.486], [5.698, 5.848, 23.954], [5.368, 4.099, 25.768], [9.044, 7.41, 21.309], [4.222, 5.846, 25.338], [8.228, 2.345, 23.768], [4.857, 2.83, 18.528], [1.563, 0.597, 24.236], [0.258, 2.359, 19.893], [8.148, 9.262, 21.57], [4.472, 0.927, 21.858], [8.278, 5.441, 21.595], [0.449, 9.346, 23.956], [8.224, 5.848, 23.767], [3.093, 1.848, 19.48], [6.791, 4.176, 22.163], [4.704, 3.346, 20.765], [1.558, 7.595, 24.232], [0.702, 5.7, 17.933], [3.036, 2.258, 21.526], [1.944, 3.956, 22.064], [2.932, 0.601, 25.712], [10.052, 2.124, 21.783], [0.125, 7.591, 25.766], [0.87, 5.498, 21.316], [5.368, 7.597, 25.77], [6.78, 9.901, 16.931], [6.873, 0.427, 22.186], [8.186, 0.597, 25.73], [7.417, 0.03, 18.695], [4.223, 2.346, 25.341], [8.589, 1.484, 17.937], [2.971, 5.843, 23.749], [5.454, 6.548, 16.247], [1.56, 4.095, 24.234], [2.977, 9.357, 23.751], [8.904, 5.421, 17.67], [5.703, 9.35, 23.959], [6.341, 2.264, 21.369], [4.971, 1.735, 16.91], [2.929, 4.098, 25.707], [9.48, 2.342, 25.351], [0.443, 5.844, 23.951], [7.222, 5.93, 19.864], [8.183, 7.597, 25.724], [6.814, 4.097, 24.25], [0.125, 4.093, 25.768], [8.284, 2.588, 20.686], [2.976, 2.344, 23.75], [1.479, 1.039, 22.034], [2.929, 7.599, 25.702], [6.482, 9.418, 20.205], [8.752, 7.224, 19.134], [9.819, 4.238, 22.146], [9.478, 5.843, 25.35], [0.374, 5.893, 15.9], [8.182, 4.096, 25.724], [8.232, 9.354, 23.768], [1.557, 2.293, 18.208], [0.13, 0.594, 25.771], [1.465, 7.248, 22.02], [6.818, 0.598, 24.253], [6.066, 1.39, 19.517], [5.702, 2.347, 23.96], [6.813, 7.598, 24.251], [3.813, 8.707, 20.578], [6.677, 0.114, 12.194], [0.27, 8.613, 15.529], [3.512, 4.859, 14.663], [1.622, 0.625, 17.277], [8.312, 6.973, 15.046], [0.13, 3.622, 17.592], [2.522, 9.694, 14.818], [1.256, 9.299, 20.474], [0.052, 7.558, 18.306], [5.184, 8.953, 14.741], [9.093, 5.202, 15.346], [6.77, 5.456, 17.6], [6.922, 3.562, 18.466], [3.879, 9.724, 17.333], [2.47, 6.729, 17.278], [2.452, 7.082, 13.594], [2.716, 1.912, 14.364], [9.776, 5.377, 19.94], [4.856, 4.927, 18.254], [7.367, 7.53, 17.678], [6.527, 7.882, 22.197], [9.5, 0.229, 21.708], [7.246, 1.709, 15.478], [0.314, 1.817, 13.904], [3.651, 8.815, 13.455], [6.787, 8.155, 15.725], [3.695, 5.424, 16.619], [2.898, 3.574, 17.306], [8.938, 3.289, 18.798], [4.438, 6.072, 21.017]]}, "structure_after_r2SCAN": {"cell_angstrom": [10.5, 10.5, 31.0], "elements": "O O O Si O Si O Si O O O Si Si O Si O Si O O Si O O O Si Si O O O Si Si O Si O Si O Si O Si O Si O O Si O Si O O O O Si O O O O O O O O O O Si O Si O Si O O O O O Si O Hf Hf O Hf O O O O O O Hf O Hf Hf O Hf O Hf O O O O O Hf Hf Hf O O Hf O Hf O O O O Hf Hf O O O Hf O O O Hf O O Hf O O O Hf O O O O O O Hf O Hf O O O Hf O O Hf O O Hf O O Ra O O O O O Ra O O Zr Zr O Ra O O Ra O O O O O Ra O Zr Zr Zr O Zr Ra", "tags": "111010011010001111101001000000111001010101100100101101010011110010001110222112122122121111221112111212121121212122121122212221212111212212121221111111111111111111111111111111", "positions_angstrom": [[2.696, 5.665, 9.89], [2.009, 9.879, 10.052], [3.335, 0.142, 12.282], [3.048, 6.274, 8.459], [4.896, 4.135, 10.18], [3.704, 4.766, 5.994], [3.866, 1.414, 7.504], [3.478, 9.98, 10.824], [7.041, 8.819, 9.328], [5.513, 8.206, 5.379], [6.845, 7.752, 12.466], [8.765, 9.824, 6.312], [5.03, 0.634, 8.321], [2.208, 0.648, 5.555], [9.992, 2.565, 12.854], [4.082, 8.548, 11.195], [5.758, 7.639, 8.959], [8.664, 9.208, 11.501], [8.14, 0.81, 9.934], [8.962, 6.721, 6.503], [4.7, 6.411, 12.705], [8.94, 5.704, 7.782], [10.147, 10.12, 5.467], [3.339, 5.619, 13.23], [7.987, 1.631, 8.298], [7.657, 6.452, 5.532], [0.04, 3.918, 8.94], [5.44, 9.821, 7.429], [5.764, 9.775, 5.822], [8.961, 4.293, 8.579], [0.474, 1.35, 9.206], [8.401, 9.497, 9.943], [0.125, 2.888, 11.358], [3.611, 1.467, 5.904], [2.461, 5.691, 5.391], [6.042, 6.527, 11.843], [8.666, 0.412, 7.501], [7.522, 9.202, 12.69], [1.766, 6.825, 7.638], [0.784, 10.245, 9.098], [6.324, 6.992, 7.576], [7.775, 4.256, 9.719], [3.293, 4.298, 10.527], [6.371, 1.542, 8.371], [6.106, 6.777, 5.971], [9.421, 3.918, 13.503], [8.414, 3.063, 7.649], [5.112, 5.533, 5.568], [8.629, 1.662, 12.466], [1.471, 6.856, 6.028], [4.501, 0.256, 9.767], [9.891, 9.409, 9.358], [4.819, 0.511, 5.227], [3.012, 4.462, 12.102], [8.879, 8.308, 6.908], [6.496, 2.494, 11.174], [3.632, 4.993, 7.614], [3.628, 3.132, 5.581], [7.334, 4.237, 15.679], [7.977, 9.421, 14.184], [7.46, 1.276, 11.488], [5.979, 6.673, 10.222], [1.202, 9.896, 5.974], [1.726, 8.403, 5.494], [6.456, 4.042, 10.699], [1.096, 9.805, 7.578], [4.09, 7.516, 8.657], [7.354, 10.024, 5.495], [6.715, 5.042, 11.942], [2.384, 3.068, 9.956], [0.779, 2.796, 9.911], [10.402, 6.494, 5.761], [4.388, 9.01, 25.053], [9.645, 9.006, 25.065], [5.535, 0.258, 25.487], [5.228, 9.187, 21.435], [1.972, 5.048, 19.347], [0.609, 2.006, 23.668], [8.963, 9.041, 19.236], [5.86, 5.509, 23.668], [5.531, 3.76, 25.482], [9.175, 7.117, 21.042], [4.384, 5.507, 25.052], [8.391, 2.006, 23.482], [4.924, 2.575, 18.294], [1.726, 0.258, 23.95], [0.352, 2.091, 19.663], [8.274, 8.968, 21.296], [4.612, 0.613, 21.578], [8.382, 5.156, 21.319], [0.612, 9.007, 23.67], [8.386, 5.509, 23.481], [3.185, 1.576, 19.192], [6.932, 3.842, 21.878], [4.806, 3.037, 20.528], [1.721, 7.256, 23.946], [0.776, 5.392, 17.67], [3.153, 1.929, 21.24], [2.06, 3.624, 21.793], [3.095, 0.262, 25.425], [10.168, 1.798, 21.54], [0.288, 7.252, 25.48], [0.978, 5.159, 21.031], [5.531, 7.258, 25.483], [6.765, 9.701, 16.752], [7.012, 0.116, 21.919], [8.349, 0.258, 25.443], [7.514, -0.227, 18.459], [4.386, 2.007, 25.054], [8.699, 1.195, 17.673], [3.134, 5.504, 23.463], [5.497, 6.404, 16.133], [1.722, 3.756, 23.947], [3.14, 9.018, 23.465], [8.978, 5.219, 17.402], [5.866, 9.01, 23.673], [6.431, 1.934, 21.113], [4.935, 1.581, 16.629], [3.091, 3.759, 25.421], [9.643, 2.003, 25.064], [0.606, 5.504, 23.664], [7.33, 5.626, 19.593], [8.346, 7.258, 25.438], [6.976, 3.758, 23.964], [0.288, 3.754, 25.482], [8.373, 2.177, 20.414], [3.138, 2.005, 23.464], [1.611, 0.718, 21.755], [3.092, 7.26, 25.415], [6.616, 9.156, 19.964], [8.864, 6.955, 18.885], [9.906, 3.915, 21.86], [9.64, 5.504, 25.064], [0.471, 5.585, 15.668], [8.345, 3.757, 25.438], [8.395, 9.015, 23.482], [1.598, 2.067, 17.99], [0.292, 0.255, 25.485], [1.618, 6.885, 21.738], [6.98, 0.259, 23.967], [6.128, 1.105, 19.225], [5.865, 2.008, 23.674], [6.976, 7.259, 23.965], [3.94, 8.421, 20.275], [6.648, 0.02, 12.11], [0.406, 8.418, 15.478], [3.613, 4.701, 14.51], [1.62, 0.43, 17.033], [8.412, 6.873, 14.846], [0.129, 3.342, 17.362], [2.621, 9.502, 14.716], [1.288, 8.991, 20.218], [0.162, 7.257, 18.104], [5.248, 8.716, 14.538], [9.116, 5.072, 15.15], [6.83, 5.231, 17.41], [7.006, 3.269, 18.158], [3.919, 9.474, 17.212], [2.52, 6.56, 17.047], [2.431, 6.927, 13.457], [2.791, 1.775, 14.484], [9.852, 5.068, 19.677], [4.924, 4.663, 18.069], [7.47, 7.312, 17.473], [6.649, 7.544, 21.913], [9.643, -0.096, 21.483], [7.266, 1.558, 15.311], [0.373, 1.678, 13.79], [3.674, 8.665, 13.349], [6.85, 7.971, 15.574], [3.763, 5.249, 16.468], [2.848, 3.43, 17.062], [8.993, 2.979, 18.57], [4.542, 5.709, 20.85]]}, "run_times": ["melt and quench of 2 cells with the learned potential PET-MAD, 64 runs (174 atoms): 2,303 to 6,166 s each on 4 vCPUs (AMD EPYC, Intel Xeon).", "r²SCAN relaxation, 127 runs (174 atoms): 258 to 2,136 s each on 16 vCPUs (AMD EPYC, Intel Xeon).", "HSE06 single point, 4 runs (174 atoms): 678 to 1,135 s each on 16 vCPUs (AMD EPYC)."]}